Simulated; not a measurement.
{"formula": "SrIn2As2", "space_group": "P6_3/mmc", "property": "relaxed structure and ground state", "method": {"name": "SCAN", "program": "VASP 6.6.1", "in_general": "The crystal is relaxed with density functional theory in VASP, a plane-wave PAW code, using SCAN, a meta-GGA functional, with spin. DFT starts from a learned potential's guess (PET-MAD or PET-OMat) where that lies near the starting structure, and from the starting structure too where the guess goes far. A few collinear magnetic orders are tried wherever a moment survives, and the relaxation keeps the starting symmetry unless such an order lowers it. All this is at 0 K, for perfectly ordered crystals, without zero-point energy, spin–orbit coupling, a Hubbard U or long-range dispersion forces. VASP gives the energies, forces and stresses, and our own optimiser moves the atoms and the cell, with the stress corrected for the finite cutoff."}, "values": {"volume_Å3_per_atom": 28.25, "density_g_per_cm3": 5.49, "formation_energy_eV_per_atom": -0.75, "band_gap_eV": 0.0, "magnetic_order": "none"}, "structure": {"cell": {"a": 4.247, "c": 18.081}, "sites": [["Sr", "2a", 0, 0, 0], ["In", "4f", "1/3", "2/3", 0.1734], ["As", "4f", "1/3", "2/3", 0.6088]], "relaxed_in": "SCAN", "starting_structure": "a calculated one from the Materials Project", "before_relaxation": {"space_group": "P6_3/mmc", "cell": {"a": 4.259, "c": 18.205}, "sites": [["Sr", "2a", 0, 0, 0], ["In", "4f", "1/3", "2/3", 0.1731], ["As", "4f", "1/3", "2/3", 0.6088]]}}, "notes_on_the_results": {"notes": ["Relaxed SrIn₂As₂: space group P6_3/mmc, 10 atoms in the primitive cell, 28.25 Å³ per atom, 5.49 g/cm³", "Neighbours: Sr has 6 As at 3.14 Å [SrAs₆ octahedron, angles 85 to 95°]. In has 3 As at 2.72 Å and 1 In at 2.77 Å [InAs₃, with angles of 103°]. As has 3 In at 2.72 Å and 3 Sr at 3.14 Å. The shortest Sr–In distance is 3.98 Å.", "Formation energy: −0.750 eV per atom, from fcc Sr (space group Fm-3m, ferromagnetic in SCAN, unlike the real metal), tetragonal In (space group I4/mmm) and grey As (space group R-3m).", "Magnetism: no moments survive from a start with parallel spins.", "Band gap (SCAN): none, or under 0.05 eV, as the valence and conduction bands touch or nearly do. They are at most 0.01 eV apart, and the search goes no further. The density of states at the Fermi level, averaged over about 0.1 eV, is under 0.02 per eV per atom."]}, "run_times": {"this_calculation": ["VASP, SCAN single point, 2 runs (10 atoms): 3.4 min (25 k-points, spin-polarised, light settings) and 5.7 min (98 k-points) on 4 vCPUs (Intel Xeon).", "The learned potential PET-OMat, finite-difference Hessian to precondition DFT's relaxation (10 atoms): 10 s on 4 vCPUs (Intel Xeon).", "VASP, SCAN relaxation (10 atoms, 72 k-points, 4 steps): 9.4 min on 16 vCPUs (AMD EPYC).", "VASP, SCAN single point with band energies (10 atoms, 98 k-points, bands at 260 k-points): 25 min on 16 vCPUs (AMD EPYC).", "Together these used 9.7 vCPU-hours."]}}